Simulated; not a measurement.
{"step": "NH3* + Cl* → NH2* + HCl*", "face": "CoAl(110)", "about": "Part of a network of reactions for the thermal atomic layer deposition of CoAl on itself. The slab was cut from the crystal at rev-vdW-DF2's lattice (a = 2.839 Å), and is 6.2 Å thick, with its lowest 50% of atoms held and Al and Co outermost. It's the face that NiAl and RhAl have lowest in rev-vdW-DF2, and its surface energy is 5% above that of CoAl's own lowest, (210), at the middle of the film's range of chemical potentials. In rev-vdW-DF2's tests of this slab with Cl, CO and an adatom, a finer k-mesh than the energies' moved an energy of adsorption by up to 0.02 eV (0.8%), a wider cell (where the site was the same) by 0.006 eV (0.3%), and more held layers by 0.04 eV (1.9%), where the percentages are of those energies' mean size. The clean slab has no moment in rev-vdW-DF2, but r²SCAN+rVV10 has a magnetic state that is 41 meV an atom lower, which isn't used.", "method": "Plane-wave PAW DFT in our DFT code. rev-vdW-DF2 made the structures and vibrations, from starts that learned potentials proposed, and r²SCAN+rVV10, optB88-vdW and RPBE are single points on those structures. optB88-vdW is close kin to rev-vdW-DF2, so their agreement shows little, and RPBE has no dispersion, so it binds large fragments too weakly. A star marks what is adsorbed. Each fragment is alone in its cell on a clean face, where a film that grows is crowded and rough. Energies are electronic, with no zero-point energy unless they say so. The slab is Al32Co32, with its lowest 32 atoms held, in a cell of 0.91 nm² by 22.5 Å, with a dipole correction. Its k-mesh is 2×2 shifted for structures and 3×3 shifted for energies, which are extrapolated from a Gaussian smearing of 0.2 eV. Each energy had a search for lower electronic states. rev-vdW-DF2's also tested for a magnet, and the other methods have spin only where it found one. Wavenumbers are with the slab held still, so by the reduced mass the stretch of a bond to one of its atoms is too low, by up to about half where that atom is much the lighter. Reactants and products are each at their lowest found, and apart, from runs that aren't among those timed here. Atoms count as bonded within 1.22 times the sum of their covalent radii plus 0.1 Å, and hollows of different stacking aren't told apart.", "search": "The learned potential PET-MAD began 18 scans and 40 guesses with the bonds half made, and refined the lowest, which it also tried at 24 other places. Another learned potential climbed from 32 copies of the lowest tops. DFT tried 1 of the lowest paths, and a lower one may exist. Moves between sites and conformers are taken to be faster than the step. One calculator jumped between all these structures, which is the likely cause of any warning on its trajectory's energy.", "known_errors": ["Against 15 barriers of small molecules on Ru, Rh, Ir and NiAl, derived from measurements (three are those of functionals that match molecular beams, one of them RPBE), the mean absolute error was 0.41 eV (46% of the mean size) in rev-vdW-DF2, 0.50 (55%) in r²SCAN+rVV10, 0.35 (39%) in optB88-vdW and 0.16 (18%) in RPBE. On average rev-vdW-DF2 put the 7 from the gas 0.56 eV (77%) too low, the 5 splittings on the surface 0.29 eV (31%) too low and the 3 recombinations 0.28 eV (22%) too high. In rev-vdW-DF2, 29 differences between them of over 0.2 eV (0.87 on average) were 58% off, and 86% had the right sign. So rev-vdW-DF2 missed our pass mark (0.2 eV and 25%, with differences under 50% off and 85% right in sign). RPBE met it. Trends between faces are barely tested. No measured case had a halogen, a precursor or a large ligand, or was on Mo or a silicide.", "A random 162 steps were searched again on PET-MAD alone, about three times as hard and from another seed. In rev-vdW-DF2 its top was over 0.1 eV lower (about 14% of a typical barrier) in 24, and that much higher in 11. Only 10 of the lower ones were converged saddles that lead to the products, and those were at most 0.5 eV lower.", "As a test of the program alone, VASP made r²SCAN+rVV10 single points on the same structures for 1099 steps of smaller fragments without spin. Its barriers differed from our DFT code's by a mean 0.004 eV (0.6% of their mean size), and by at most 0.03."], "outcome": "The top is a saddle that was converged on DFT's forces, with a negative curvature along its mode. DFT relaxations from its two sides gave the structures before and after it. Those could stop at 0.05 eV/Å, so either may be a shelf and no true minimum.", "top_above_the_reactants_eV": {"rev-vdW-DF2": 1.72, "r²SCAN+rVV10": 1.84, "optB88-vdW": 1.67, "RPBE": 1.77, "range": "0.17 eV, 10% of their mean size (0.17 eV without RPBE)"}, "reaction_energy_eV": {"rev-vdW-DF2": 1.6, "r²SCAN+rVV10": 1.86, "optB88-vdW": 1.52, "RPBE": 1.41, "range": "0.45 eV, 28% of their mean size (0.34 eV without RPBE)", "signs": "agree"}, "rates": {"about": "By transition-state theory, at kT/h over the highest in free energy of the top and the two sides, with no tunnelling, diffusion or count of equivalent paths. Where two fragments meet, a constant is per site, and is to be multiplied by both coverages. The adsorbate's atoms vibrate harmonically on a rigid slab, with imaginary modes and those under 50 cm⁻¹ raised to that, which understates the entropy of what is loosely bound.", "°C": [200, 300, 400], "forward": {"rev-vdW-DF2_zero_point_change_to_the_top_eV": -0.15, "rev-vdW-DF2_prefactor_over_the_top_at_300_°C_per_s": "2.4e+12", "log10_rate_constant_per_s": {"rev-vdW-DF2": [-4.4, -1.4, 0.7], "r²SCAN+rVV10": [-5.7, -2.5, -0.3], "optB88-vdW": [-3.9, -1.0, 1.0], "RPBE": [-4.9, -1.9, 0.3], "range": [1.8, 1.5, 1.3], "range_without_RPBE": [1.8, 1.5, 1.3]}}, "backward": {"rev-vdW-DF2_zero_point_change_to_the_top_eV": 0.02, "rev-vdW-DF2_prefactor_over_the_top_at_300_°C_per_s": "5.5e+11", "log10_rate_constant_per_s": {"rev-vdW-DF2": [10.3, 10.6, 10.7], "r²SCAN+rVV10": [11.7, 11.7, 11.7], "optB88-vdW": [9.9, 10.2, 10.4], "RPBE": [7.7, 8.4, 8.9], "range": [4.0, 3.3, 2.8], "range_without_RPBE": [1.8, 1.5, 1.3]}}}, "in_rev-vdW-DF2": {"apart": {"NH3*": "N to 1 Co", "Cl*": "Cl to 1 Al and 2 Co", "HCl*": "no bond to the slab", "NH2*": "N to 1 Al and 1 Co"}, "along_the_path": {"before": {"eV_against_the_top_on_the_structures_mesh": -1.71, "parting_N1–H2_Å": 1.03, "forming_H2–Cl5_Å": 2.82, "bonded": "N to 1 Co; Cl to 1 Al and 2 Co"}, "top": {"eV_against_the_top_on_the_structures_mesh": 0.0, "parting_N1–H2_Å": 2.24, "forming_H2–Cl5_Å": 1.32, "bonded": "N to 1 Al and 1 Co; Cl to 1 Co"}, "after": {"eV_against_the_top_on_the_structures_mesh": -0.06, "parting_N1–H2_Å": 3.52, "forming_H2–Cl5_Å": 1.31, "bonded": "N to 1 Al and 1 Co; Cl to 1 Co"}}, "at_the_top": {"bonds_to_the_slab_Å": {"N1–Al(s)": [1.97], "N1–Co(s)": [2.05], "Cl5–Co(s)": [2.39]}, "own_bonds_Å": {"N1–H3": 1.02, "N1–H4": 1.02, "H2–Cl5": 1.32}, "bader_charge_e": -0.67, "bader_charges_e": {"N1": -1.35, "H2": 0.29, "H3": 0.35, "H4": 0.35, "Cl5": -0.31}, "work_function_eV": {"clean": 5.0, "with_it": 4.23}, "d_band_centre_of_the_bonded_atoms_when_clean_eV": -0.72, "largest_move_of_a_slab_atom_Å": 0.16, "wavenumbers_cm-1": "118i 71 125 143 205 291 432 499 609 691 729 1508 2480 3328 3409", "structure_Å": "N1 0.00 0.00 1.54; H2 1.62 -1.19 2.53; H3 -0.37 -0.75 2.13; H4 -0.09 0.87 2.06; Cl5 2.08 -2.40 2.30; Al(s) 1.27 -0.07 0.03; Co(s) -1.21 0.01 -0.12; Co(s) 2.06 -2.41 -0.09"}}, "run_times": ["a search for a fragment's poses with the learned potential PET-MAD (68 atoms): 87 s on 16 vCPUs (AMD EPYC).", "a search for a step's saddles with the learned potential PET-MAD (69 atoms): 975 s on 16 vCPUs (AMD EPYC).", "rev-vdW-DF2 search for a saddle and its ends in our DFT code, with the learned potential PET-MAD choosing the steps, 2 runs (69 atoms): 416 to 539 s each on 16 vCPUs (AMD EPYC).", "rev-vdW-DF2 relaxation of a slab in our DFT code (64 atoms): 17 s on 16 vCPUs (AMD EPYC).", "rev-vdW-DF2 single point on a slab in our DFT code, with a search for lower electronic states, 3 runs (64 to 69 atoms): 11 to 378 s each on 16 vCPUs (AMD EPYC).", "r²SCAN+rVV10 single point on a slab in our DFT code, with a search for lower electronic states, 2 runs (64 to 69 atoms): 62 to 85 s each on 16 vCPUs (AMD EPYC).", "optB88-vdW single point on a slab in our DFT code, with a search for lower electronic states, 2 runs (64 to 69 atoms): 23 to 49 s each on 16 vCPUs (AMD EPYC).", "RPBE single point on a slab in our DFT code, with a search for lower electronic states, 2 runs (64 to 69 atoms): 15 to 29 s each on 16 vCPUs (AMD EPYC).", "searches for saddles and their ends with a learned potential, and not DFT (69 atoms): 38 s on one shared H100.", "rev-vdW-DF2 force constants of an adsorbate by finite differences in our DFT code (69 atoms): 337 s on 16 vCPUs (AMD EPYC)."]}